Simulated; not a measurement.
{"material": "amorphous SiO₂/largely crystalline HfO₂ with an oxide layer of 75% P and 25% Nb", "family": "dipole layers between amorphous silica and largely crystalline hafnia", "design": {"dopant": "Nb", "codopant": "P", "share": 75}, "added_cations_1e14_per_cm2": {"Nb": 1.81, "P": 5.44}, "method": "Learned potentials made this structure. NEP89 quenched the two films, and PET-MAD relaxed them, and then, with every mass set to 25 u, melted the middle of the stack at 5000 K, held it at 3200 K for 4.5 ps, cooled it to 1400 K in 9 ps and then to 100 K, and relaxed it. r²SCAN at 500 eV (PAW, Γ point, dipole correction) then relaxed it for up to 12 steps, towards 0.12 eV/Å. Atoms tagged 0 stayed where the potentials put them, and those tagged 2 moved as one body. The undoped stacks' and crystalline oxides' values were calculated beforehand in the DFT code, with the same PAW files. A threshold shift is the vacuum step of a blank, which is the same stack with a layer of HfO₂, less this stack's. Each film's order is measured by the strongest Bragg peak of its outermost 12 cations, which is 1 in a perfect crystal. With only that many atoms, even a glass has a sizeable peak by chance. They are mostly atoms that are held during the melt, so either film can be less ordered nearer the layer. A cell counts only if a chain of bonds to oxygen joins the silica to the hafnia. By our own rule, a bond is within 1.25 times the sum of two covalent radii, or 3.1 Å for Ag, Cd, Hg, Tl, Pb, Bi and Po. This test wasn't applied to the blank's cells, or to those of the check against measurements. In trials with P alone, no chain of bonds joined the silica to the hafnia in 3 of 16 cells. The shift of such a cell is that of two separate faces with the oxide between them, and not of a bonded gate stack.", "check_against_measurements": "This method missed its check: for six elements, differences between mean shifts were 0.32 V off, where 0.25 was allowed and predicting no change gives 0.44. That supports a large change's direction, and not its size. The other quantities are unchecked. No measured shift was compared for Nb. No measured shift was compared for P.", "limits": "There is no silicon channel, gate metal or fixed charge, and the layer was put at the interface by hand. The potentials have no explicit long-range electrostatics. PET-MAD's energies favour large dipoles more than r²SCAN's do, so it probably exaggerates differences between layers. The slab's free faces can set its gap. The melt's height is fixed by an assumed volume for each oxide, which the added thickness mostly repeats.", "zero_of_the_shifts": "The blank only adds HfO₂ to HfO₂, which should shift nothing, yet its vacuum step lies 0.26 ± 0.05 V from that of the stack with no layer, for an unknown cause. So the zero of these shifts is unsure by about that much, and those from the blank were mostly more negative than the measured ones.", "threshold_shift_of_all_cells_V": {"mean": -0.595, "standard_error": 0.086, "cells": 114, "mean_from_the_stack_with_no_layer": -0.318}, "r2SCAN": {"vacuum_step_hafnia_less_silica_eV": -0.441, "slab_gap_eV": 2.923, "highest_filled_state_shares": {"O": 0.93, "Si": 0.0, "Hf": 0.07, "P": 0.0, "Nb": 0.0}, "lowest_empty_state_shares": {"O": 0.31, "Si": 0.01, "Hf": 0.05, "P": 0.01, "Nb": 0.62}, "threshold_shift_V": -1.177, "largest_force_left_eV_per_angstrom": 0.106, "dopants": {"Nb": {"effective_coordination_number": 4.24, "oxygen_bond_angstrom": 1.879, "share_of_its_oxygens_on_Si": 0.11, "share_of_its_oxygens_on_Hf": 0.56}, "P": {"effective_coordination_number": 3.89, "oxygen_bond_angstrom": 1.534, "share_of_its_oxygens_on_Si": 0.23, "share_of_its_oxygens_on_Hf": 0.45}}, "strongest_Bragg_peak_of_the_outermost": {"Hf": 1.0, "Si": 0.6}, "fewest_bonds_to_cut_to_part_the_films": 6, "Si_O_Si_bridges": 42, "oxygens_on_one_Si": 11, "O_O_bonds": 0}, "structure_from_the_learned_potentials": {"cell_angstrom": [10.5, 10.5, 31.0], "elements": "O O O O O O Si Si O Si Si O Si Si O O O Si O O O O O Si O Si O O O O O O Si O O Si Si Si O Si O O O O Si O O O Si O O Si Si Si O Si O O O Si O Si O O O Si O O O Si O O O Hf O Hf O O Hf O O O O O Hf Hf O O O O O O Hf O Hf O O O O Hf O O O O O O Hf Hf Hf Hf O O Hf O O O Hf Hf O O O Hf O O O Hf Hf Hf O Hf O O O Hf Hf O O Hf O O O O O Hf O O O P O Nb Nb O O O O O P O O P O O P P O O O O O P O O", "tags": "0100101101011100000011111000011001011101100101010000111000100011111111112112211222121222121121121111222111121211222221222121222221211211121121111111111111111111111111111111", "positions_angstrom": [[6.141, 8.973, 7.752], [10.367, 2.61, 12.295], [9.391, 1.949, 9.512], [10.166, 5.298, 6.706], [1.001, 7.793, 10.318], [6.963, 2.756, 8.865], [8.334, 3.198, 9.616], [1.039, 8.486, 14.254], [1.742, 6.793, 5.934], [4.554, 8.918, 10.978], [8.683, 5.002, 7.312], [8.789, 0.634, 11.582], [8.791, 2.156, 12.216], [2.635, 10.476, 12.743], [5.403, 3.307, 6.907], [3.148, 7.397, 8.111], [1.824, 9.548, 8.435], [3.17, 6.574, 6.706], [3.683, 3.306, 8.885], [4.172, 9.455, 9.502], [5.8, 9.545, 11.852], [7.622, 6.81, 14.984], [9.517, 6.37, 11.317], [2.167, 3.761, 9.246], [4.85, 7.35, 10.706], [0.199, 6.823, 6.457], [8.494, 9.266, 7.028], [4.538, 7.1, 5.978], [6.724, 8.22, 5.457], [1.374, 2.582, 9.96], [2.424, 3.316, 12.172], [7.877, 6.436, 7.091], [0.592, 8.653, 9.022], [1.618, 5.167, 9.114], [10.077, 9.801, 9.506], [9.025, 0.419, 9.975], [0.54, 6.908, 11.571], [6.511, 8.752, 13.125], [7.638, 0.006, 9.266], [7.983, 6.248, 11.853], [4.997, 8.118, 13.779], [3.407, 5.007, 6.958], [8.854, 4.558, 8.886], [1.696, 5.806, 11.905], [5.357, 8.448, 6.395], [9.808, 5.515, 14.929], [4.016, 9.436, 6.737], [3.686, 0.908, 13.546], [8.147, 7.855, 6.246], [7.968, 3.675, 6.627], [6.979, 1.038, 6.919], [7.304, 10.127, 7.74], [1.279, 2.341, 11.568], [5.325, 5.847, 10.366], [2.976, 5.363, 16.249], [4.506, 4.257, 7.874], [0.11, 7.644, 7.858], [5.345, 5.358, 8.787], [7.405, 7.661, 12.34], [3.329, 9.028, 8.186], [9.567, 7.525, 5.478], [6.842, 2.643, 7.255], [8.076, 3.236, 11.215], [10.356, 8.533, 15.296], [3.254, 9.224, 11.932], [8.036, 2.704, 15.148], [4.248, 4.981, 11.284], [1.665, 9.972, 13.973], [6.881, 5.677, 10.802], [2.93, 4.843, 12.213], [0.533, 7.848, 12.882], [1.716, 0.81, 11.73], [10.356, 3.596, 25.541], [6.807, 0.643, 17.973], [4.891, 1.269, 16.974], [10.354, 10.286, 24.016], [5.104, 9.168, 23.728], [1.617, 5.506, 19.926], [5.501, 6.718, 21.282], [5.104, 6.446, 23.529], [5.105, 3.916, 23.719], [6.852, 3.597, 25.538], [1.195, 2.958, 20.682], [8.604, 9.171, 23.723], [5.083, 0.829, 21.293], [6.854, 5.035, 24.009], [10.357, 6.402, 25.481], [10.352, 1.153, 25.493], [5.617, 0.266, 19.472], [1.603, 9.166, 23.724], [8.244, 6.937, 17.408], [0.736, 0.258, 19.502], [1.603, 7.694, 25.113], [3.258, 10.423, 21.86], [3.147, 4.059, 20.307], [8.605, 3.921, 23.727], [6.443, 2.846, 18.598], [0.313, 8.112, 21.626], [9.029, 7.286, 19.726], [3.536, 0.94, 15.523], [5.112, 1.195, 23.532], [8.604, 6.449, 23.526], [3.351, 8.842, 25.543], [7.16, 9.532, 17.055], [3.137, 5.133, 21.974], [8.614, 0.406, 19.408], [6.948, 4.007, 20.35], [1.604, 2.447, 25.118], [9.003, 7.354, 21.727], [5.104, 7.695, 25.116], [4.661, 7.133, 15.927], [3.578, 2.189, 20.888], [10.356, 5.033, 24.01], [3.355, 6.4, 25.485], [1.609, 6.443, 23.527], [10.352, 8.844, 25.54], [3.354, 10.28, 24.015], [8.423, 8.447, 15.978], [6.854, 6.403, 25.484], [6.855, 8.844, 25.542], [8.605, 1.201, 23.532], [1.628, 1.046, 21.283], [1.606, 3.914, 23.723], [6.943, 5.222, 21.906], [3.356, 3.594, 25.54], [3.355, 5.032, 24.01], [8.603, 7.699, 25.111], [5.106, 2.449, 25.114], [3.357, 1.152, 25.484], [8.418, 1.208, 21.429], [1.6, 1.194, 23.535], [6.908, 10.472, 21.94], [0.416, 3.887, 18.007], [6.854, 10.286, 24.017], [10.378, 4.346, 20.042], [10.273, 0.437, 21.9], [5.045, 4.762, 20.214], [8.605, 2.448, 25.118], [3.684, 7.589, 21.184], [1.913, 1.417, 16.453], [6.859, 1.154, 25.492], [8.892, 3.04, 20.659], [7.029, 7.855, 21.67], [1.886, 6.842, 21.456], [6.533, 2.338, 21.304], [9.635, 2.653, 15.423], [9.842, 9.387, 17.782], [4.185, 6.102, 17.029], [4.005, 3.18, 15.444], [5.096, 3.165, 17.392], [0.495, 2.682, 16.664], [8.458, 5.013, 19.092], [1.579, 3.701, 15.122], [3.967, 9.477, 15.678], [3.373, 5.01, 13.82], [5.344, 5.094, 16.982], [2.952, 4.278, 15.115], [8.017, 5.231, 13.118], [7.182, 1.942, 16.248], [8.035, 6.533, 18.839], [7.975, 2.183, 13.604], [10.145, 5.488, 21.74], [4.014, 8.156, 14.949], [8.368, 5.516, 14.638], [7.585, 4.288, 15.282], [9.977, 1.376, 17.666], [2.563, 7.703, 14.63], [7.34, 9.351, 14.337], [3.724, 6.682, 18.272], [9.995, 0.119, 18.603], [6.598, 6.601, 19.34], [3.582, 3.416, 18.287]]}, "structure_after_r2SCAN": {"cell_angstrom": [10.5, 10.5, 31.0], "elements": "O O O O O O Si Si O Si Si O Si Si O O O Si O O O O O Si O Si O O O O O O Si O O Si Si Si O Si O O O O Si O O O Si O O Si Si Si O Si O O O Si O Si O O O Si O O O Si O O O Hf O Hf O O Hf O O O O O Hf Hf O O O O O O Hf O Hf O O O O Hf O O O O O O Hf Hf Hf Hf O O Hf O O O Hf Hf O O O Hf O O O Hf Hf Hf O Hf O O O Hf Hf O O Hf O O O O O Hf O O O P O Nb Nb O O O O O P O O P O O P P O O O O O P O O", "tags": "0100101101011100000011111000011001011101100101010000111000100011111111112112211222121222121121121111222111121211222221222121222221211211121121111111111111111111111111111111", "positions_angstrom": [[6.141, 8.973, 7.752], [10.44, 2.584, 12.222], [9.391, 1.949, 9.512], [10.166, 5.298, 6.706], [1.025, 7.77, 10.293], [6.963, 2.756, 8.865], [8.336, 3.196, 9.62], [1.241, 8.366, 14.241], [1.742, 6.793, 5.934], [4.652, 8.898, 10.957], [8.683, 5.002, 7.312], [8.823, 0.607, 11.573], [8.867, 2.13, 12.199], [2.752, 10.427, 12.767], [5.403, 3.307, 6.907], [3.148, 7.397, 8.111], [1.824, 9.548, 8.435], [3.17, 6.574, 6.706], [3.683, 3.306, 8.885], [4.172, 9.455, 9.502], [5.932, 9.49, 11.814], [7.953, 6.691, 14.96], [9.649, 6.254, 11.331], [2.141, 3.657, 9.228], [4.948, 7.338, 10.655], [0.199, 6.823, 6.457], [8.494, 9.266, 7.028], [4.538, 7.1, 5.978], [6.724, 8.22, 5.457], [1.431, 2.406, 9.904], [2.503, 3.274, 12.04], [7.877, 6.436, 7.091], [0.592, 8.653, 9.022], [1.51, 5.025, 9.074], [10.077, 9.801, 9.506], [9.03, 0.417, 9.97], [0.655, 6.849, 11.557], [6.666, 8.679, 13.078], [7.638, 0.006, 9.266], [8.096, 6.172, 11.817], [5.178, 7.946, 13.67], [3.407, 5.007, 6.958], [8.854, 4.558, 8.886], [1.861, 5.79, 11.852], [5.357, 8.448, 6.395], [10.101, 5.365, 14.559], [4.016, 9.436, 6.737], [3.822, 0.872, 13.52], [8.147, 7.855, 6.246], [7.968, 3.675, 6.627], [6.979, 1.038, 6.919], [7.304, 10.127, 7.74], [1.352, 2.258, 11.528], [5.415, 5.829, 10.361], [3.239, 5.207, 16.213], [4.506, 4.257, 7.874], [0.11, 7.644, 7.858], [5.345, 5.358, 8.787], [7.574, 7.612, 12.277], [3.329, 9.028, 8.186], [9.567, 7.525, 5.478], [6.842, 2.643, 7.255], [8.1, 3.201, 11.221], [10.582, 8.366, 15.308], [3.379, 9.186, 11.942], [8.341, 2.6, 15.165], [4.383, 4.948, 11.287], [1.838, 9.868, 14.007], [6.982, 5.649, 10.747], [3.05, 4.778, 12.179], [0.692, 7.802, 12.853], [1.774, 0.742, 11.792], [10.693, 3.396, 25.532], [7.122, 0.504, 17.983], [5.215, 1.141, 16.921], [10.691, 10.086, 24.006], [5.442, 8.968, 23.719], [1.953, 5.297, 19.901], [5.804, 6.504, 21.294], [5.441, 6.246, 23.52], [5.442, 3.716, 23.71], [7.19, 3.397, 25.529], [1.521, 2.739, 20.639], [8.941, 8.971, 23.714], [5.417, 0.65, 21.29], [7.192, 4.835, 24.0], [10.694, 6.202, 25.472], [10.689, 0.953, 25.483], [5.909, 0.136, 19.443], [1.941, 8.966, 23.715], [8.541, 6.757, 17.383], [1.022, 0.024, 19.473], [1.941, 7.494, 25.104], [3.595, 10.23, 21.847], [3.473, 3.856, 20.306], [8.942, 3.721, 23.718], [6.747, 2.72, 18.573], [0.601, 7.89, 21.629], [9.377, 7.014, 19.698], [3.838, 0.819, 15.508], [5.449, 0.995, 23.522], [8.942, 6.249, 23.517], [3.689, 8.642, 25.534], [7.399, 9.387, 17.052], [3.449, 4.927, 21.968], [8.908, 0.239, 19.4], [7.29, 3.84, 20.325], [1.942, 2.247, 25.108], [9.3, 7.114, 21.704], [5.441, 7.495, 25.106], [4.883, 6.986, 15.835], [3.899, 1.996, 20.89], [10.694, 4.833, 24.0], [3.692, 6.2, 25.476], [1.946, 6.243, 23.518], [10.69, 8.644, 25.531], [3.692, 10.08, 24.006], [8.664, 8.302, 16.001], [7.191, 6.203, 25.475], [7.192, 8.644, 25.532], [8.943, 1.001, 23.523], [1.962, 0.839, 21.277], [1.944, 3.714, 23.714], [7.316, 5.045, 21.893], [3.693, 3.394, 25.531], [3.693, 4.832, 24.001], [8.941, 7.499, 25.102], [5.443, 2.249, 25.105], [3.694, 0.952, 25.475], [8.751, 1.04, 21.436], [1.938, 0.994, 23.525], [7.244, 10.298, 21.922], [0.761, 3.67, 17.97], [7.192, 10.086, 24.007], [10.719, 4.142, 20.025], [10.609, 0.253, 21.888], [5.361, 4.567, 20.252], [8.942, 2.248, 25.109], [3.987, 7.383, 21.191], [2.246, 1.228, 16.492], [7.196, 0.954, 25.483], [9.223, 2.864, 20.658], [7.333, 7.664, 21.616], [2.19, 6.628, 21.449], [6.866, 2.164, 21.266], [9.94, 2.458, 15.377], [10.066, 9.179, 17.779], [4.458, 5.959, 16.968], [4.293, 3.054, 15.389], [5.416, 3.03, 17.354], [0.791, 2.457, 16.649], [8.824, 4.764, 18.989], [1.848, 3.5, 15.117], [4.232, 9.346, 15.563], [3.535, 4.858, 13.773], [5.62, 4.961, 16.898], [3.203, 4.116, 15.087], [8.036, 5.14, 13.072], [7.512, 1.838, 16.278], [8.382, 6.277, 18.8], [8.132, 2.129, 13.622], [10.499, 5.26, 21.732], [4.227, 8.01, 14.866], [8.634, 5.396, 14.518], [7.95, 4.196, 15.299], [10.268, 1.148, 17.63], [2.768, 7.573, 14.57], [7.477, 9.237, 14.319], [4.029, 6.549, 18.216], [10.275, -0.09, 18.594], [6.954, 6.283, 19.333], [3.91, 3.267, 18.264]]}, "notes_on_the_results": {"note": "This is one small cell. Its step scatters from cell to cell by 0.6 to 1.2 V, depending on the layer, so only the mean of many is a prediction. A state's shares are as the DFT code divides it among the atoms, and another division would give other shares. In 30 of the 114 cells in the mean, cutting 3 bonds or fewer would part the two films. The other 84 have a mean shift of −0.62 ± 0.10 V."}, "run_times": ["melt and quench of 2 cells with the learned potential PET-MAD, 64 runs (172 atoms): 2,128 to 6,033 s each on 4 vCPUs (AMD EPYC, Intel Xeon).", "r²SCAN relaxation, 127 runs (172 atoms): 105 to 955 s each on 16 vCPUs (AMD EPYC, Intel Xeon).", "HSE06 single point, 3 runs (172 atoms): 422 to 523 s each on 16 vCPUs (AMD EPYC, Intel Xeon)."]}